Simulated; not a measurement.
{"formula": "Zr3Al", "space_group": "Pm-3m", "property": "the elastic constants, and the bulk, shear and Young's moduli", "method": {"name": "small strains, starting from the crystal as relaxed in r²SCAN+D4", "program": "our DFT code", "run_in": "r²SCAN+D4", "as_run": ["Our DFT code strained the relaxed crystal, in r²SCAN+D4."], "in_general": "The cell is strained slightly along each independent direction, its atoms are relaxed, and the elastic constants are read from the stresses, in the ground state's own method and magnetic order. The moduli are Hill's means for a dense polycrystal at 0 K. They say how a perfect crystal gives at first, and nothing of when it yields or breaks. Our DFT code, VASP or ABINIT gives the forces and stresses, and our own scripts fit the constants to them. Outside our DFT code they also relax the atoms, and they correct VASP's stress for its cutoff."}, "notes": ["Our DFT code strained the relaxed crystal, in r²SCAN+D4."], "values": {"bulk_modulus_in_GPa": 103, "shear_modulus_in_GPa": 60, "Young's_modulus_in_GPa": 150}, "structure": {"cell": {"a": 4.369}, "sites": [["Zr", "3c", 0, 0.5, 0.5], ["Al", "1a", 0, 0, 0]], "relaxed_in": "r²SCAN+D4", "starting_structure": "a calculated one from the Materials Project"}, "notes_on_the_results": {"notes": ["Elastic constants in GPa (atoms relaxed under strains of about 2%): C₁₁ = 155, C₁₂ = 77.6, C₄₄ = 80.2.", "A polycrystal, by Hill's mean: bulk modulus 103 GPa, shear modulus 59.8 GPa, Young's modulus 150 GPa, Poisson's ratio 0.26.", "A scan of these strained cells with the program dftd4 found no sharp step in D4."]}, "run_times": {"this_calculation": ["Our DFT code, r²SCAN+D4 relaxation in a fixed cell for the elastic constants, 3 runs (4 atoms, 17×17×17 k-mesh, 1 step): 5 to 15 s each on 16 vCPUs, summing to 34 s.", "dftd4, D4 dispersion coefficients under strain (4 atoms): 1 s on 4 vCPUs (AMD EPYC).", "Together these used 9.1 vCPU-minutes."]}}